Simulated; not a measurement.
{"formula": "LiLa4NiO8", "space_group": "Cmmm", "property": "orbital make-up of the electronic states", "method": {"name": "r²SCAN+U (U = 2.4 eV on Ni), with Löwdin's projections of the states", "program": "our DFT code", "known_error": "In our tests on eleven compounds of Cr to Ni, VASP's U, which acts on other orbitals than our DFT code's, gave the d states 1 to 9 points more of the valence edge, in one made the lowest empty state another band's, and moved the d states' centre up by up to 0.4 eV and the anion's p down by up to 0.6 in the five where those were compared, while another choice of orbitals often changes a share by 10 to 60% of itself."}, "notes": ["Our DFT code projects the states on free atoms' orbitals, made orthogonal by Löwdin's method, and our own script averages over energy, so counts and shares are approximate.", "A shell's centre is the mean energy of the middle 80% of its filled states, over all its element's atoms, and its marks are the means around their 10% and 90% points. Its count includes its share of the bonds, so a formally empty shell has one too.", "What a shell has below the lowest energy that is counted, as in the 2s bands of N, O and F, is left out, so its count can be short.", "Energies are from the valence-band top, and states are counted down to −12 eV. A shell may have gaps between its marks, so its centre is a mean and needn't be a level. Weight in a distant band can pull a mark far out, and the centre too.", "The U lowers the filled states of the shell that it acts on and raises the empty ones, so these figures depend on its size.", "The shares of the highest filled and the lowest empty state are means over any states that are degenerate with them. Those within 0.3 eV can differ, since a flatter band nearby can outweigh that state.", "The rest of the states lies in shells that aren't named, such as most elements' outer s, or in no orbital, as between the atoms. Most metals' empty p shells aren't projected on, so their neighbours' counts and shares take in part of that weight.", "The d shell of La is wide enough to take in part of the neighbours' states, so its weight in the filled states can be too high.", "The f shell of La is empty in the free atom, so its count is mixed in from other states, and its weight in the filled states depends much on the projection.", "The remaining notes are on the crystal's structure and ground state.", "In our tests on oxides, the gap in r²SCAN with a U missed measured ones by 0.5 eV on average, and was about as often too wide as too narrow.", "r²SCAN+U can choose the wrong magnetic order, or give one to a crystal that really has none."], "caution": "The crystal's structure or ground state is in some doubt; see the notes after the results.", "structure": {"cell": {"a": 5.312, "b": 12.866, "c": 5.315}, "sites": [["Li", "2a", 0, 0, 0], ["La", "4i", 0, 0.3628, 0], ["La", "4j", 0, 0.1364, 0.5], ["Ni", "2c", 0.5, 0, 0.5], ["O", "4i", 0, 0.1799, 0], ["O", "4j", 0, 0.3244, 0.5], ["O", "8o", 0.2543, 0, 0.2565]], "relaxed_in": "r²SCAN+U (U = 2.4 eV on Ni)", "starting_structure": "a calculated one from the Materials Project"}, "values": {"filled_shells": {"La 5d": {"electrons_per_atom": 1.2, "centre_eV": -2.35, "lower_mark_eV": -4.2, "upper_mark_eV": -1.1}, "La 4f": {"electrons_per_atom": 0.2, "centre_eV": -1.52, "lower_mark_eV": -3.4, "upper_mark_eV": -0.6}, "Ni 3d": {"electrons_per_atom": 8.0, "centre_eV": -3.29, "lower_mark_eV": -5.0, "upper_mark_eV": -0.7}, "O 2p": {"electrons_per_atom": 4.9, "centre_eV": -1.91, "lower_mark_eV": -4.1, "upper_mark_eV": -0.6}}, "shares_within_0.3_eV_of_the_valence_band_top_percent": {"O 2p": 78, "Ni 3d": 13, "La 5d": 3, "La 4f": 1, "the rest": 4}, "shares_within_0.3_eV_of_the_conduction_band_bottom_percent": {"O 2p": 50, "Ni 3d": 42, "La 4f": 1, "La 5d": 1, "the rest": 5}, "shares_of_the_highest_filled_state_percent": {"O 2p": 71, "Ni 3d": 21, "La 5d": 3, "La 4f": 2, "the rest": 4}, "shares_of_the_lowest_empty_state_percent": {"O 2p": 52, "Ni 3d": 41, "La 4f": 1, "La 5d": 1, "the rest": 4}}, "ground_state": {"method": "r²SCAN+U", "program": "our DFT code", "energy_above_hull_meV_per_atom": 0, "magnetic_order": "antiferromagnetic"}, "notes_on_the_results": {"notes": ["The remaining notes are on the crystal's structure and ground state.", "The electrons with a U may settle in several states, and this is the lowest that a search found in this cell."]}, "run_times": {"this_property": ["Our DFT code, r²SCAN+U single point with density of states (28 atoms, 4×4×4 k-mesh, 576-point k-mesh for the density of states, spin-polarised): 2.3 min on 16 vCPUs (AMD EPYC)."]}}